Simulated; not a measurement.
{"material": "amorphous In₇₄Zn₂₀W₆ oxide", "family": "amorphous oxide semiconductors", "design": {"base": "In", "second": "W", "second_percent": 6, "third": "Zn", "third_percent": 20, "fourth": null, "fourth_percent": 0}, "nominal_atomic_percent": {"In": 29.72, "O": 59.84, "W": 2.41, "Zn": 8.03}, "method": "One cell of this glass, which learned potentials quenched from the melt and DFT then relaxed. One cell's values scatter about the glass's. Springs kept the hot anions from pairing. So fast a quench leaves more disorder than a real glass has, and the composition may really crystallise or unmix. VASP then calculated the cells in r²SCAN+rVV10 at one k-point, without spin. A cell counts as relaxed if no force is over 0.15 eV/Å. A learned potential proposes how the ions follow a strain or a field, and directions in which it slides are pinned. That can leave one cell's modulus a fifth too high. The moduli are Voigt's averages, an upper bound. Neighbours are counted within 1.32 times the cation's usual distance to its three nearest anions, and their means are over the cations. The mean bond length averages each kind of bond's median. The formation energy is from the elements' crystals and molecules, whose runs had their own cutoff and k-meshes, with no correction. The electrons' responses are plain r²SCAN's. ε∞ is from our DFT code, by perturbation theory on a 3×3×3 mesh, with the cells as VASP had relaxed them. The ions' part of κ is VASP's, with Born charges from a finite field at one k-point. The spectrum is VASP's, of independent electrons on a 3×3×3 mesh, with the empty bands raised by HSE06's shift. Tauc's line is fitted where α is 30,000 to 200,000 per cm, and no gap is given where it ends well below the cells' lowest transitions. The index is at 633 nm, from our DFT code's ε∞, with that spectrum's dispersion.", "check_against_measurements": {"summary": "Against measurements on dense films and bulk glasses of oxides and oxynitrides, this method's mean error, and its root-mean-square error in a change, were: density 1% low and 5% (45 cases); Young's modulus 18% low and 21% (29 cases); index 1% high and 3% (34 cases); dielectric constant κ 3% low and 37% (76 cases); Tauc gap 13% low and 23% (31 cases, and 1 with no value). Over amorphous materials of all sorts, they were 1% high and 2% for 50 bond lengths, and 1% high and 13% for 53 coordination numbers. No formation energy or thermal conductivity was compared. Those cases had ε∞ from VASP's finite field at one k-point, so the index and κ with our DFT code's ε∞ haven't been compared with measurements.", "properties": {"density": {"bar": "met", "least_change_taken_as_resolved": "12%"}, "Young's modulus": {"bar": "missed, with an error in a change of 21% (23% among films), against a bar of 11% and 64% for predicting no change", "least_change_taken_as_resolved": "26%"}, "refractive index": {"bar": "missed, with an error in a change of 4.1% among films, against a bar of 3.5% and 19% for predicting no change", "least_change_taken_as_resolved": "7%"}, "dielectric constant κ": {"bar": "missed, with an error in a change of 37% (45% among films), against a bar of 15% and 90% for predicting no change", "least_change_taken_as_resolved": "57%"}, "mean bond length": {"bar": "missed, with an error in a change of 2.7% among films, against a bar of 2% and 22% for predicting no change", "least_change_taken_as_resolved": "4%"}, "mean coordination number": {"bar": "missed, with an error in a change of 13% (15% among films), against a bar of 10% and 69% for predicting no change", "least_change_taken_as_resolved": "17%"}}}, "atoms_in_the_cell": {"In": 30, "O": 59, "W": 2, "Zn": 8}, "density_g_per_cm3": 6.73, "youngs_modulus_gpa": 91.614, "mean_coordination": 5.325, "mean_bond_length_angstrom": 2.123, "formation_energy_ev_per_atom": -1.788, "static_dielectric_constant": 18.631, "refractive_index": 2.222, "tauc_gap_ev": 2.373, "bulk_modulus_gpa": 93.426, "shear_modulus_gpa": 34.272, "electronic_dielectric_constant": 4.582, "hse06_gap_between_levels_at_gamma_ev": 2.108, "failures": [], "structure_from_the_learned_potential": {"cubic_cell_side_angstrom": 10.955, "positions_angstrom": {"In": [[5.452, 7.93, 5.402], [0.946, 1.276, 8.79], [3.905, 3.722, 9.307], [3.861, 4.664, 4.709], [6.908, 2.307, 1.418], [9.221, 10.16, 9.27], [6.618, 1.802, 9.008], [8.972, 3.841, 8.026], [6.854, 2.75, 5.662], [6.654, 5.827, 2.75], [6.683, 8.333, 8.694], [9.846, 4.229, 4.097], [1.238, 4.141, 6.768], [1.718, 1.698, 3.882], [10.454, 9.441, 6.006], [10.409, 6.887, 8.545], [3.739, 1.808, 6.582], [3.092, 0.773, 0.725], [4.047, 3.592, 1.56], [5.25, 0.404, 3.594], [7.331, 4.982, 10.401], [1.348, 8.819, 10.703], [3.988, 8.609, 2.279], [0.814, 6.75, 4.746], [8.179, 6.654, 5.759], [3.697, 10.145, 8.575], [4.084, 6.909, 10.166], [2.757, 9.84, 5.524], [10.059, 6.545, 1.651], [2.669, 7.061, 7.411]], "O": [[9.041, 2.295, 1.754], [3.19, 4.98, 10.88], [7.701, 4.631, 6.472], [10.438, 8.418, 4.099], [0.325, 5.56, 3.016], [7.935, 2.035, 7.372], [6.176, 6.731, 10.11], [5.541, 5.986, 4.556], [1.946, 8.138, 3.366], [4.419, 9.31, 4.164], [8.271, 2.763, 4.176], [7.369, 8.582, 5.061], [5.992, 3.867, 8.977], [5.369, 2.384, 2.842], [8.365, 3.156, 10.011], [10.678, 2.278, 3.926], [8.857, 5.665, 9.019], [2.352, 3.162, 5.246], [0.596, 6.183, 0.258], [1.902, 10.219, 1.832], [2.474, 5.839, 5.727], [9.12, 0.237, 5.058], [2.391, 0.186, 7.227], [3.449, 0.771, 4.708], [5.802, 7.593, 2.013], [10.343, 0.622, 10.141], [2.218, 10.786, 10.055], [4.722, 10.537, 1.593], [7.469, 0.467, 2.867], [1.1, 5.643, 8.317], [6.155, 0.759, 5.439], [10.611, 8.612, 9.561], [2.9, 7.685, 0.823], [4.871, 1.006, 8.207], [2.451, 2.201, 2.05], [10.247, 10.879, 2.584], [0.693, 2.907, 10.232], [10.675, 2.761, 7.381], [6.456, 6.996, 7.114], [3.407, 5.149, 2.747], [4.989, 3.561, 6.149], [8.495, 5.847, 3.787], [5.052, 9.167, 9.804], [7.726, 9.148, 10.469], [6.952, 0.949, 10.838], [8.17, 6.229, 1.069], [10.798, 8.535, 1.459], [10.617, 5.222, 5.76], [4.072, 8.704, 6.829], [1.339, 8.314, 6.185], [1.0, 10.583, 4.44], [6.245, 4.339, 1.244], [9.553, 7.748, 6.864], [4.072, 5.719, 8.302], [2.506, 2.886, 8.032], [7.611, 10.031, 7.881], [2.622, 8.163, 9.148], [10.489, 10.817, 7.537], [4.306, 2.309, 10.858]], "W": [[0.633, 9.415, 2.9], [9.097, 1.13, 3.307]], "Zn": [[2.06, 5.94, 1.599], [7.381, 10.312, 5.956], [5.844, 5.141, 7.412], [7.096, 7.818, 0.656], [1.159, 4.697, 10.139], [9.931, 2.32, 10.927], [6.071, 10.259, 0.119], [9.623, 1.315, 6.617]]}}, "structure_relaxed_by_dft": {"cubic_cell_side_angstrom": 10.921, "positions_angstrom": {"In": [[5.507, 7.908, 5.398], [0.968, 1.266, 8.745], [3.916, 3.684, 9.277], [3.873, 4.642, 4.688], [6.84, 2.281, 1.355], [9.169, 10.172, 9.281], [6.625, 1.707, 8.924], [8.943, 3.823, 8.014], [6.831, 2.761, 5.633], [6.645, 5.789, 2.759], [6.701, 8.28, 8.673], [9.835, 4.242, 4.014], [1.239, 4.148, 6.721], [1.702, 1.702, 3.862], [10.422, 9.316, 6.104], [10.406, 6.835, 8.804], [3.725, 1.783, 6.539], [3.087, 0.792, 0.726], [4.028, 3.609, 1.575], [5.238, 0.39, 3.581], [7.285, 4.94, 10.367], [1.361, 8.903, 10.702], [3.923, 8.548, 2.308], [0.906, 6.737, 4.651], [8.259, 6.614, 5.809], [3.69, 10.084, 8.516], [4.052, 6.9, 10.143], [2.754, 9.774, 5.461], [9.996, 6.534, 1.592], [2.647, 7.029, 7.401]], "O": [[8.985, 2.305, 1.731], [3.141, 4.959, 10.86], [7.717, 4.606, 6.431], [10.422, 8.401, 4.125], [0.386, 5.565, 2.885], [7.937, 2.023, 7.315], [6.129, 6.679, 10.082], [5.553, 5.956, 4.559], [1.982, 8.206, 3.417], [4.488, 9.279, 4.162], [8.212, 2.796, 4.115], [7.448, 8.571, 5.121], [5.997, 3.804, 8.924], [5.343, 2.383, 2.851], [8.359, 3.125, 9.99], [10.634, 2.298, 3.877], [8.757, 5.656, 8.979], [2.35, 3.153, 5.218], [0.424, 6.167, 0.051], [1.85, 10.166, 1.764], [2.503, 5.821, 5.702], [9.053, 0.283, 5.011], [2.371, 0.165, 7.173], [3.429, 0.751, 4.657], [5.726, 7.527, 2.018], [10.353, 0.619, 10.137], [2.258, 10.799, 9.996], [4.676, 10.477, 1.588], [7.404, 0.468, 2.829], [1.095, 5.612, 8.267], [6.108, 0.779, 5.442], [10.604, 8.684, 9.569], [2.827, 7.634, 0.825], [4.829, 0.992, 8.185], [2.426, 2.225, 2.032], [10.186, 10.863, 2.552], [0.753, 2.857, 10.231], [10.659, 2.775, 7.35], [6.467, 6.957, 7.101], [3.386, 5.169, 2.752], [4.973, 3.553, 6.145], [8.501, 5.862, 3.771], [5.035, 9.103, 9.763], [7.726, 9.069, 10.447], [6.958, 0.89, 10.775], [8.105, 6.185, 1.067], [10.757, 8.476, 1.498], [10.615, 5.254, 5.651], [4.071, 8.653, 6.801], [1.35, 8.273, 6.17], [0.978, 10.588, 4.435], [6.194, 4.321, 1.243], [9.522, 7.695, 7.051], [4.053, 5.686, 8.293], [2.504, 2.872, 7.997], [7.52, 10.093, 7.929], [2.586, 8.152, 9.129], [10.435, 10.797, 7.515], [4.349, 2.309, 10.856]], "W": [[0.556, 9.46, 2.91], [9.016, 1.164, 3.3]], "Zn": [[2.006, 5.909, 1.541], [7.36, 10.325, 5.987], [5.829, 5.12, 7.389], [7.016, 7.777, 0.666], [1.201, 4.642, 10.066], [9.937, 2.317, 10.92], [6.031, 10.194, 0.129], [9.637, 1.334, 6.549]]}}, "run_times": ["r²SCAN response to a field in our DFT code, 4 runs (99 to 103 atoms): 32 to 34 s each on one H100."]}